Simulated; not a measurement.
{"formula": "Mg2VN3", "space_group": "Cmc2_1", "property": "point defect", "of": {"defect": "Mo on V's site"}, "method": {"name": "DD-RSH-CAM supercell at one k-point, with the atoms held where r²SCAN left them after a search in PBEsol, and corrected for its size", "program": "VASP 6.6.1, with our DFT code for the band gap and the permittivities, and pydefect 0.10.1 for the correction", "known_error": "Seventeen donors' levels were 0.19 eV from measured ones on average, but the six deeper than 0.1 eV were 0.4 off and the worst 1.7."}, "notes": ["Charges from +1 to −1 were calculated, in a supercell of 72 atoms whose images lie 9.8 Å apart. There, at one mean-value k-point, away from Γ, VASP relaxed ten defect structures with PBEsol, and then, with r²SCAN, the best at each charge that the defect held. A relaxation stops, often at its first step in the second functional, once it is predicted to gain under 4 meV more in the first or 8 meV in the second, and that gain is counted. One that runs out of steps may have up to 50 meV left. The size correction (after Kumagai and Oba) uses a static permittivity of 10.4 to 14.4 by axis.", "VASP then ran DD-RSH-CAM on four of the defect's structures and on the perfect cell, with the atoms held. Those are the states that were stable in r²SCAN or might become so, with any other spin that lay lowest in PBEsol but that neither of the two could hold, and the hybrid hasn't tested any other charge. The valence-band top is the perfect cell's highest level, moved by r²SCAN's step from its k-point to the true top, and the gap of 3.7 eV is DD-RSH-CAM's by our DFT code. DD-RSH-CAM's share of exact exchange falls from 100% at short range to 18% at long range, which is the inverse of the crystal's electronic permittivity, and is half way between at 0.4 Å. Where a band edge is made of d levels whose shell isn't full, DD-RSH-CAM's gap can be far too wide: by 1 to 3 eV in the monoxides from MnO to NiO (Liu et al., 2020, J. Phys.: Condens. Matter 32, 015502). In our tests it is 0.7 eV too wide in TiO₂, whose shell is empty, and in LiCoO₂, whose cobalt has no moment, it is 6.5 eV where HSE06 gives 4.2.", "Where Mo has a partly filled d or f shell, its levels are less sure, since its structures and spins come from semilocal functionals, and a hybrid too can misplace such a shell.", "Only the nearest neighbours are listed, so longer bonds may be left out.", "The remaining notes are on the crystal's structure and ground state.", "The gap in r²SCAN is typically 20 to 30% too narrow, by our tests."], "caution": "Some of these results are doubtful; see the notes after them.", "structure": {"cell": {"a": 9.849, "b": 5.788, "c": 5.05}, "sites": [["Mg", "8b", 0.1648, 0.1661, 0], ["V", "4a", 0, 0.3361, 0.4943], ["N", "4a", 0, 0.3641, 0.1296], ["N", "8b", 0.1484, 0.1839, 0.5824]], "relaxed_in": "r²SCAN", "starting_structure": "a calculated one from the Materials Project"}, "values": {"host_band_gap_eV": 3.75, "stable_charges": [1, 0], "transition_levels": [{"charges": "+1/0", "above_valence_band_eV": 2.23, "below_conduction_band_eV": 1.52}]}, "ground_state": {"method": "r²SCAN", "program": "our DFT code", "energy_above_hull_meV_per_atom": 0, "magnetic_order": "none"}, "notes_on_the_results": {"notes": ["As the Fermi level rises through the gap, the defect's charge goes from +1 to 0. (+1/0) lies 2.23 eV above the valence-band top and 1.52 eV below the conduction-band bottom. No negative state was found to be stable in the gap (though the crossing (0/−1) lies only 0.31 eV inside the conduction band).", "Counting from the valence-band top, the study from r²SCAN's energies, in HSE06's gap of 3.1 eV, has (+1/0) at 2.42 eV; (0/−1) unsettled at 3.01 eV. That puts (+1/0) 0.63 eV below HSE06's conduction-band bottom. That study's energy at a charge of 0 isn't plain r²SCAN's, whose self-interaction tends to spread a carrier. The trapped electron's energy is taken from its orbital, as calculated in the same structure without that carrier. Not all of that study's levels are settled.", "At a charge of +1, it has 4 N at 1.82 to 1.90 Å, where V had 4 N at 1.76 to 1.86 Å. At a charge of 0, with one unpaired electron and 82% of the atoms' spin on one V, it has 4 N at 1.83 to 1.94 Å, where V had 4 N at 1.76 to 1.86 Å.", "At a charge of 0, DD-RSH-CAM leaves a force of 1.8 eV/Å, net of any in the perfect cell, on an atom, so that state might gain up to some tenths of an eV by relaxing. With self-interaction taken out, the study in r²SCAN traps an electron 0.63 eV from the conduction-band bottom, at a charge of 0. Methods can differ by half an eV or more on such a carrier, even on one structure."]}, "run_times": {"this_property": ["Our DFT code, r²SCAN DFPT permittivity and Born charges with their ground state (12 atoms, 96 k-points, further k-points of its own for the field's response): 7 s on 16 vCPUs (AMD EPYC).", "Our DFT code, RPA@r²SCAN dielectric matrix at one q-point with its ground state (12 atoms, 4 k-points, 1,292 empty bands, 150 eV screening cutoff): 36 s on 16 vCPUs (Intel Xeon).", "Our DFT code, DD-RSH-CAM single point (12 atoms, 64 k-points): 23 s on 16 vCPUs (AMD EPYC).", "Our DFT code, DD-RSH-CAM's screened stand-in single point with band energies (12 atoms, 64 k-points, bands at 4 k-points): 48 s on 16 vCPUs (Intel Xeon).", "Our DFT code, r²SCAN single point (12 atoms, 72 k-points): 5 s on 4 vCPUs (Intel Xeon 6975P-C).", "Our DFT code, HSE06 single point with band energies (12 atoms, 64 k-points, bands at 4 k-points): 47 s on 16 vCPUs (Intel Xeon).", "Our DFT code, r²SCAN single point with band energies (12 atoms, 126 k-points, bands at 4 k-points): 15 s on 4 vCPUs (Intel Xeon).", "Our DFT code, r²SCAN DFPT Γ-point phonons, permittivity and Born charges with their ground state (12 atoms, 96 k-points, further k-points of its own for the field's response): 87 s on 4 vCPUs (Intel Xeon Platinum 8175M).", "pydefect, finite-size charge corrections, 18 runs: 2 to 3 s each on 4 vCPUs (AMD EPYC), summing to 40 s.", "Its runs, timed or not, include those on the perfect crystal, and the semilocal search for the defect's structures."]}}